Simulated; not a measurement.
{"formula": "YbOs2P2", "space_group": "I4/mmm", "property": "Mössbauer parameters", "of": {"nucleus": "189Os"}, "method": {"name": "r²SCAN", "program": "dft", "known_error": "These runs use's own PAW data, which differ from the ground state's."}, "notes": ["The parameters are for atoms at rest. Velocities are for the γ ray of 36.2 keV. The coupling is eQVzz, for the ground level's tabulated quadrupole moment Q of +860 mb (Stone, IAEA, INDC(NDS)-0833, 2021).", "The isomer shift is against a source of ¹⁸⁹Ir, from the density at the nucleus by a straight line that is fitted to the measured shifts of 5 sites. So few sites, none of them in an alloy, make the known error itself unsure, and three of them are complex ions, which we calculated in salts of our own choice. We haven't compared this nucleus's calculated couplings with measured ones.", "Spin–orbit coupling is left out, which can move the gradients at and beside Yb and Os. In our tests it moved some heavy elements' by next to nothing, and Bi's in Bi₂Se₃ by over half.", "The remaining notes are on the crystal's structure and ground state.", "r²SCAN binds trivalent Yb too weakly, by about 0.6 eV for each Yb atom beyond its usual error, and divalent YbCl₂ by 0.4, in our tests against measurement. It also puts Yb's filled 4f levels too high, which narrows the gap of a compound of divalent Yb or closes it."], "caution": "The crystal's structure or ground state is in some doubt; see the notes after the results.", "values": {"sites": {"Os": {"isomer_shift_mm_per_s": 0.72, "quadrupole_coupling_mm_per_s": 4.64, "Vzz_1e21_V_per_m2": 6.51, "asymmetry": 0, "Vzz_axis": "along c"}}}, "structure": {"cell": {"a": 4.07, "c": 9.493}, "sites": [["Yb", "2a", 0, 0, 0], ["Os", "4d", 0, 0.5, 0.25], ["P", "4e", 0, 0, 0.3723]], "relaxed_in": "r²SCAN", "starting_structure": "a calculated one from the Open Quantum Materials Database"}, "ground_state": {"method": "r²SCAN", "program": "dft", "energy_above_hull_meV_per_atom": 0, "magnetic_order": "none"}, "notes_on_the_results": {"notes": ["By Löwdin's projections in the DFT code, Os's d orbitals hold 7.27 electrons, and dxy + dx²−y² − (dxz + dyz)/2 − dz² is −0.19, with z along the axis of Vzz. These counts move charge from anions to cations, so they compare only between sites with like neighbours, and to about 0.03 electron. A positive imbalance makes Vzz more positive, but uneven p orbitals, which aren't counted, often outweigh it.", "The remaining notes are on the crystal's structure and ground state.", "Spin–orbit coupling takes the ground state's density of states at the Fermi level from 0.46 to 0.72 per eV per atom. So large a change may come from a sharp peak, and is then unreliable."]}, "run_times": {"this_property": ["r²SCAN single point with electric field gradients (5 atoms, 4,800 k-points): 45 s on 4 vCPUs (Intel Xeon).", "r²SCAN single point with electric field gradients on a coarser k-mesh as a check (5 atoms, 3,087 k-points): 19 s on 4 vCPUs (Intel Xeon).", "r²SCAN single point (5 atoms, 1,152 k-points): 8 s on 4 vCPUs (AMD EPYC).", "Together these used 4.8 vCPU-minutes."]}}